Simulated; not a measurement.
{"formula": "SiS2", "space_group": "I-42d", "property": "surface energy and band edges", "of": {"face": "(1 1 2)", "terminations": ["S, with Si at 0.63 Å beneath it as cut", "S, with Si at 2.09 Å beneath it as cut"]}, "method": {"name": "r²SCAN on a slab", "program": "dft"}, "notes": ["The cut parts a slightly buckled plane of atoms, and a face that ends in the whole plane can have very different values.", "The cut breaks 4.3 Si–S (2.14 Å) bonds per nm², for the two new faces together.", "The slab's two sides differ, so its energy and stress are their means, and any pair of numbers is in the order of the terminations.", "The slab is bare and stoichiometric. A learned potential (PET-OMat) chose its cut.", "The remaining notes are on the crystal's structure and ground state.", "The measured crystal that matches it was made under high pressure, and may be only metastable at normal pressure.", "A real form can lie above another if it is made at high pressure or temperature. DFT can also misrank two forms, as r²SCAN puts rutile above anatase, and hcp Co above bcc.", "The gap in r²SCAN is typically 20 to 30% too narrow, by our tests."], "caution": "Some of these results are doubtful; see the notes after them.", "structure": {"cell": {"a": 5.553, "c": 8.7}, "sites": [["Si", "4a", 0, 0, 0], ["S", "8d", 0.2177, 0.25, 0.125]], "relaxed_in": "r²SCAN", "starting_structure": "a measured one from the Crystallography Open Database", "slab": {"atoms": 42, "thickness_A": 20.4, "surface_cell": {"a": 5.86, "b": 7.85, "gamma": 90.0}}}, "values": {"mean_surface_energy_J_per_m2": null, "ionisation_energy_eV": null, "electron_affinity_eV": null}, "ground_state": {"method": "r²SCAN", "program": "dft", "energy_above_hull_meV_per_atom": 22, "magnetic_order": "none"}, "notes_on_the_results": {"notes": ["As cut, the slab has an electric field inside, from a polar cut or from charge that passes between its sides, and it wasn't relaxed. Another termination of this face needn't have one. Such a field tilts a slab's levels, and makes its energy depend on its thickness. So its figures are unreliable, and none is given as a value.", "The remaining notes are on the crystal's structure and ground state.", "The crystal lies 22 meV per atom above another structure of this formula, one built by analogy with a form of GeS₂, in space group P2_1/c, whose strongest bonds, judged by their lengths, form layers."], "on_the_method": {"known_error": "None applies, since it gives no value."}}, "run_times": {"this_property": ["The learned potential PET-OMat, first guess at the structure, which DFT may not use (6 atoms): 8 s on 4 vCPUs (Intel Xeon).", "The learned potential PET-OMat, screening and relaxations of candidate slabs, 3 runs (at most 128 atoms): from 39 s (1 face) to 6.8 min (13 faces) on 16 vCPUs (Intel Xeon), summing to 8.5 min.", "r²SCAN relaxation in a fixed cell, 6 runs (cell with vacuum): from 13 s (36 atoms, 9 k-points, 2 steps) to 91 s (84 atoms, 6 k-points, 10 steps) on 16 vCPUs (AMD EPYC), summing to 3.9 min.", "r²SCAN single point, 8 runs: from 6 s (6 atoms, 108 k-points) to 67 s (6 atoms, 1,610 k-points) on 4 vCPUs (AMD EPYC), summing to 3.2 min.", "r²SCAN single point, 11 runs: from 16 s (60 atoms, 4 k-points, cell with vacuum) to 2.9 min (84 atoms, 35 k-points, cell with vacuum) on 16 vCPUs (AMD EPYC), summing to 8.6 min.", "r²SCAN single point with band energies, 3 runs (cell with vacuum): from 58 s (36 atoms, 16 k-points, bands at 38 k-points) to 79 s (84 atoms, 6 k-points, bands at 17 k-points) on 16 vCPUs (AMD EPYC), summing to 3.4 min.", "r²SCAN single point with band energies (6 atoms, 75 k-points, bands at 1 k-point): 4 s on 4 vCPUs (AMD EPYC).", "HSE06 single point with band energies (6 atoms, 75 k-points, bands at 2 k-points): 11 s on 16 vCPUs (AMD EPYC).", "HSE06 single point, 3 runs (cell with vacuum): from 2.0 min (24 atoms, 9 k-points) to 13 min (60 atoms, 4 k-points) on 16 vCPUs, summing to 23 min.", "Together these used 13 vCPU-hours.", "These runs were for 4 cuts of its faces together."]}}